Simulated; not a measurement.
{"formula": "Cs2RbPaSe4", "space_group": "P2/m", "property": "phonon spectrum", "method": {"name": "harmonic phonons by finite displacements in r²SCAN+rVV10", "program": "The DFT code for the forces and phonopy 4.13 for the interpolation, with our own scripts for the force constants and sums", "known_error": "In our tests of r²SCAN on insulators without moments, the highest optical frequency at Γ, without any longitudinal shift, was typically 1.3% from the measured one (91 crystals) and the entropy at 298 K 1.2% (62), with nine in ten within about 6 and 4%, but one soft polar mode was 30% too low."}, "notes": ["The force constants are from frozen waves at 8 distinct wavevectors, on a superlattice that is at least 8 Å across.", "The LO–TO splitting is from Born charges and ε∞ found by perturbation theory with r²SCAN.", "The optical frequencies at Γ are without the shift of the longitudinal modes.", "On a superlattice under 10 Å across the displacements may be off by 5% or more, since it has few of the long waves on which they rest.", "The sums over the modes are given whether or not the crystal survives to each temperature, and leave out anharmonicity and thermal expansion.", "An instability between the calculated wavevectors could be missed, as could a weak one to a uniform strain.", "The Debye temperature is that of a Debye spectrum with the same mean frequency, and can lie far from the usual one, which rests on the sound waves.", "The dispersion's lines are in the reciprocal axes of the conventional cell, and run from Γ up to the wave that doubles the primitive cell. A point with * is interpolated, which is least sure for the lowest branches, and can make a real mode imaginary. At ζ = 0 the longitudinal modes have their shift for that direction. On a superlattice under 10 Å across, a low mode with * can be off by half or more, as one was in our test of HfVGe.", "Wavevectors q are in the reciprocal axes of the conventional cell.", "The vibrations are calculated without spin–orbit coupling, which can shift them with such heavy atoms.", "The remaining notes are on the crystal's structure and ground state.", "Few compounds of Pa have been made, so a missing competing phase is likelier than usual.", "The gap in r²SCAN+rVV10 is typically 20 to 30% too narrow, by our tests.", "With spin–orbit coupling a gap in r²SCAN+rVV10 is usually too narrow, so it needn't be nearer the real one than the gap without."], "structure": {"cell": {"a": 8.201, "b": 4.399, "c": 8.574, "beta": 107.31}, "sites": [["Cs", "1a", 0, 0, 0], ["Cs", "1e", 0.5, 0.5, 0], ["Rb", "1f", 0, 0.5, 0.5], ["Pa", "1g", 0.5, 0, 0.5], ["Se", "2m", 0.295, 0, 0.6919], ["Se", "2n", 0.3081, 0.5, 0.3141]], "relaxed_in": "r²SCAN+rVV10", "starting_structure": "a calculated one from the Alexandria database"}, "values": {"has_imaginary_modes": false, "highest_frequency_cm-1": 242, "optical_frequencies_at_gamma_cm-1": [18, 36, 44, 50, 56, 67, 74, 92, 99, 102, 106, 115, 116, 121, 124, 127, 134, 139, 158, 197, 212], "highest_longitudinal_frequency_at_gamma_cm-1": 242, "frequencies_at_zone_boundary_cm-1": {"q = (1/2, 1/2, 1/2)": [14, 23, 38, 44, 48, 52, 57, 76, 78, 84, 95, 97, 109, 112, 115, 121, 123, 125, 133, 133, 138, 153, 192, 208], "q = (1/2, 1/2, 0)": [14, 38, 42, 48, 56, 58, 62, 68, 74, 76, 85, 104, 108, 116, 118, 119, 122, 128, 131, 131, 137, 156, 191, 210], "q = (0, 1/2, 1/2)": [15, 39, 43, 47, 48, 60, 66, 68, 74, 79, 86, 103, 110, 112, 119, 120, 120, 126, 127, 137, 140, 155, 191, 208], "q = (0, 1/2, 0)": [17, 31, 43, 45, 53, 64, 65, 68, 69, 89, 96, 97, 103, 113, 115, 117, 120, 123, 131, 139, 143, 156, 191, 207], "q = (0, 0, 1/2)": [20, 24, 32, 34, 45, 51, 54, 54, 66, 68, 78, 96, 106, 107, 114, 115, 119, 125, 131, 134, 141, 168, 198, 227], "q = (1/2, 0, 1/2)": [20, 25, 28, 35, 40, 43, 51, 59, 66, 74, 75, 103, 107, 114, 115, 115, 117, 119, 121, 140, 148, 161, 202, 231], "q = (1/2, 0, 0)": [22, 25, 32, 34, 47, 50, 55, 58, 61, 62, 88, 88, 108, 113, 115, 117, 117, 121, 124, 136, 148, 167, 199, 225]}, "dispersion_cm-1": {"(ζ, 0, 0)": {"ζ = 0": [0, 0, 0, 24, 36, 44, 56, 58, 67, 74, 93, 99, 102, 107, 115, 116, 121, 124, 127, 139, 140, 168, 197, 226], "ζ = 1/8*": [7, 10, 15, 24, 36, 45, 56, 58, 66, 73, 91, 101, 103, 106, 115, 116, 121, 124, 127, 138, 142, 168, 197, 226], "ζ = 1/4*": [14, 19, 24, 30, 36, 48, 56, 57, 64, 69, 89, 99, 105, 107, 115, 116, 120, 122, 126, 137, 145, 168, 198, 225], "ζ = 3/8*": [20, 25, 27, 35, 41, 51, 55, 57, 62, 64, 87, 93, 107, 111, 115, 116, 118, 122, 124, 136, 147, 167, 198, 225], "ζ = 1/2": [22, 25, 32, 34, 47, 50, 55, 58, 61, 62, 88, 88, 108, 113, 115, 117, 117, 121, 124, 136, 148, 167, 199, 225]}, "(0, ζ, 0)": {"ζ = 0": [0, 0, 0, 18, 37, 44, 50, 56, 67, 75, 92, 99, 102, 106, 116, 121, 124, 127, 134, 139, 158, 185, 197, 212], "ζ = 1/8*": [13, 18, 22, 30, 41, 46, 50, 63, 65, 73, 90, 98, 103, 109, 118, 120, 125, 126, 134, 138, 153, 178, 199, 211], "ζ = 1/4*": [13, 34, 36, 45, 48, 52, 54, 61, 64, 85, 88, 94, 109, 112, 117, 118, 125, 127, 135, 136, 141, 168, 200, 209], "ζ = 3/8*": [14, 36, 42, 48, 51, 55, 61, 63, 77, 79, 95, 98, 108, 112, 115, 117, 123, 127, 129, 137, 138, 160, 195, 208], "ζ = 1/2": [17, 31, 43, 45, 53, 64, 65, 68, 69, 89, 96, 97, 103, 113, 115, 117, 120, 123, 131, 139, 143, 156, 191, 207]}, "(0, 0, ζ)": {"ζ = 0": [0, 0, 0, 23, 36, 44, 56, 56, 68, 74, 96, 99, 102, 109, 115, 116, 121, 124, 131, 135, 139, 167, 197, 227], "ζ = 1/8*": [7, 10, 16, 24, 36, 45, 55, 55, 68, 73, 94, 100, 103, 107, 115, 116, 121, 125, 131, 134, 140, 167, 197, 227], "ζ = 1/4*": [13, 19, 24, 31, 36, 47, 54, 54, 67, 71, 91, 98, 105, 105, 115, 116, 120, 125, 131, 134, 140, 168, 197, 227], "ζ = 3/8*": [18, 24, 27, 35, 43, 49, 52, 54, 66, 69, 83, 97, 106, 107, 114, 115, 120, 125, 131, 134, 141, 168, 197, 227], "ζ = 1/2": [20, 24, 32, 34, 45, 51, 54, 54, 66, 68, 78, 96, 106, 107, 114, 115, 119, 125, 131, 134, 141, 168, 198, 227]}}, "density_of_states": {"bin_width_cm-1": 20, "percent_of_modes": [4, 9, 16, 12, 8, 17, 19, 5, 1, 3, 4, 1]}, "mean_frequency_cm-1": 98, "mean_frequency_by_element_cm-1": {"Cs": 53, "Rb": 90, "Pa": 109, "Se": 120}, "debye_temperature_of_the_mean_frequency_K": 188, "widest_gap_cm-1": 0, "zero_point_energy_meV_per_atom": 18.3, "vibrational_free_energy_meV_per_atom": {"50 K": 16, "100 K": 7, "200 K": -25, "298 K": -70, "600 K": -250, "1000 K": -549}, "vibrational_entropy_J_per_K_mol_atoms": {"50 K": 10.6, "100 K": 22.9, "200 K": 38.4, "298 K": 48.0, "600 K": 65.3, "1000 K": 78.0}, "isochoric_heat_capacity_J_per_K_mol_atoms": {"50 K": 13.9, "100 K": 20.7, "200 K": 23.7, "298 K": 24.4, "600 K": 24.8, "1000 K": 24.9}, "isochoric_specific_heat_at_298_K_J_per_g_K": 0.217, "mean_on_site_force_constant_N_per_m": {"Cs": 28, "Rb": 46, "Pa": 214, "Se": 76}, "rms_displacement_along_one_axis_at_298_K_Å": {"Cs": 0.227, "Rb": 0.142, "Pa": 0.097, "Se": 0.121}, "rms_displacement_along_one_axis_at_0_K_Å": {"Cs": 0.058, "Rb": 0.051, "Pa": 0.032, "Se": 0.047}, "rms_displacement_by_axis_at_298_K_Å": {"Cs": {"a": 0.279, "b": 0.166, "c": 0.266}, "Rb": {"a": 0.116, "b": 0.139, "c": 0.165}, "Pa": {"a": 0.103, "b": 0.085, "c": 0.101}, "Se": {"a": 0.122, "b": 0.118, "c": 0.122}}}, "ground_state": {"method": "r²SCAN+rVV10", "program": "dft", "energy_above_hull_meV_per_atom": 0, "magnetic_order": "none"}, "notes_on_the_results": {"notes": ["The zone's boundary is listed only where a wave doubles the cell. The softest mode there has 98% of its kinetic energy on Cs. Cs moves furthest.", "The spectrum has no gap wider than 6 cm⁻¹."]}, "run_times": {"this_property": ["r²SCAN+rVV10 single point (8 atoms, 96 k-points): 35 s on 4 vCPUs (Intel Xeon).", "r²SCAN+rVV10 single point, 77 runs: from 7 s (8 atoms, 96 k-points) to 56 s (16 atoms, 48 k-points) on 16 vCPUs, summing to 23 min.", "r²SCAN DFPT permittivity and Born charges with their ground state (8 atoms, 80 k-points, 96-point k-mesh for the field's response in a reduced basis, 240-point k-mesh for the sum of the electric susceptibility): 1.8 min on 16 vCPUs (AMD EPYC).", "phonopy, phonon spectrum and thermal properties from given force constants (8 atoms): 3 s on 4 vCPUs (Intel Xeon).", "phonopy, phonon density of states from given force constants (8 atoms): 2 s on 4 vCPUs (Intel Xeon).", "phonopy, phonon dispersion from given force constants (8 atoms): 3 s on 4 vCPUs (Intel Xeon).", "Together these used 6.7 vCPU-hours."]}}